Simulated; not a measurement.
{"formula": "La3Co2Ga2N3", "space_group": "I4/mmm", "property": "Bader charges", "method": {"name": "r²SCAN, with Bader's analysis of the density", "program": "our DFT code", "known_error": "In our tests on over 100 crystals, our DFT code's and VASP's mean charges of an element differed by 0.01 e in the median, and by about 0.3 e at most, in perchlorates, where our DFT code's match a calculation with all the electrons."}, "notes": ["Sites are numbered by element in the order of the structure's list, and are given only where an element's atoms differ by 0.05 e or more.", "A Bader charge is not an oxidation state: in a salt it's usually smaller, and in an alloy it also counts how the atoms share the space.", "Our own script averages the atoms' charges, and gives any maximum of the density on a bond between two like atoms of a non-metal or metalloid to those atoms.", "Electrons between the atoms, as in an electride, count as an atom's unless the density has a maximum there.", "The remaining notes are on the crystal's structure and ground state.", "r²SCAN puts the magnetic metals Cr, Fe and Co too low in energy beside many of their compounds, so this crystal's energy above the hull may be too high."], "caution": "The crystal's structure or ground state is in some doubt; see the notes after the results.", "values": {"mean_charges_e": {"La": 1.76, "Co": -0.24, "Ga": 0.1, "N": -1.67}, "charges_of_unlike_sites_e": {"N1": -1.81, "N2": -1.6}, "mean_basin_volumes_Å3": {"La": 20.4, "Co": 14.3, "Ga": 15.3, "N": 15.8}}, "structure": {"cell": {"a": 3.86, "c": 22.499}, "sites": [["La", "2a", 0, 0, 0], ["La", "4e", 0, 0, 0.3849], ["Co", "4e", 0, 0, 0.1874], ["Ga", "4d", 0, 0.5, 0.25], ["N", "2b", 0, 0, 0.5], ["N", "4e", 0, 0, 0.1093]], "relaxed_in": "r²SCAN", "starting_structure": "a calculated one from the Alexandria database"}, "ground_state": {"method": "r²SCAN", "program": "our DFT code", "energy_above_hull_meV_per_atom": 72, "magnetic_order": "antiferromagnetic"}, "notes_on_the_results": {"notes": ["The remaining notes are on the crystal's structure and ground state.", "Only some starts reach its moments, and DFT often gives such a metal moments that the real one lacks, so this one's may not be real."]}, "run_times": {"this_property": ["Our DFT code, r²SCAN single point with Bader charges (40 atoms, 288 k-points, spin-polarised): 3.8 min on 16 vCPUs (AMD EPYC)."]}}